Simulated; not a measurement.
{"material": "amorphous SiO₂/largely crystalline HfO₂ with an oxide layer of 50% Mg and 50% Nb", "family": "dipole layers between amorphous silica and largely crystalline hafnia", "design": {"dopant": "Nb", "codopant": "Mg", "share": 50}, "added_cations_1e14_per_cm2": {"Mg": 3.63, "Nb": 3.63}, "method": "Learned potentials made this structure. NEP89 quenched the two films, and PET-MAD relaxed them, and then, with every mass set to 25 u, melted the middle of the stack at 5000 K, held it at 3200 K for 4.5 ps, cooled it to 1400 K in 9 ps and then to 100 K, and relaxed it. r²SCAN at 500 eV (PAW, Γ point, dipole correction) then relaxed it for up to 12 steps, towards 0.12 eV/Å. Atoms tagged 0 stayed where the potentials put them, and those tagged 2 moved as one body. The undoped stacks' and crystalline oxides' values were calculated beforehand in the DFT code, with the same PAW files. A threshold shift is the vacuum step of a blank, which is the same stack with a layer of HfO₂, less this stack's.", "check_against_measurements": "This method missed its check: for six elements, differences between mean shifts were 0.32 V off, where 0.25 was allowed and predicting no change gives 0.44. That supports a large change's direction, and not its size. The other quantities are unchecked. No measured shift was compared for Nb.", "limits": "There is no silicon channel, gate metal or fixed charge, and the layer was put at the interface by hand. The potentials have no explicit long-range electrostatics. PET-MAD's energies favour large dipoles more than r²SCAN's do, so it probably exaggerates differences between layers. The slab's free faces can set its gap. The melt's height is fixed by an assumed volume for each oxide, which the added thickness mostly repeats.", "note": "This is one small glass. Its step scatters from glass to glass by 0.6 to 1.2 V, depending on the layer, so only the mean of many is a prediction. A state's shares are as the DFT code divides it among the atoms, and another division would give other shares.", "zero_of_the_shifts": "The blank only adds HfO₂ to HfO₂, which should shift nothing, yet its vacuum step lies 0.26 ± 0.05 V from that of the stack with no layer, for an unknown cause. So the zero of these shifts is unsure by about that much, and those from the blank were mostly more negative than the measured ones. This layer's mean shift is negative from the blank and positive from the stack with no layer, so the calculation doesn't show which way it moves a threshold.", "threshold_shift_of_all_cells_V": {"mean": -0.062, "standard_error": 0.082, "cells": 128, "mean_from_the_stack_with_no_layer": 0.203}, "r2SCAN": {"vacuum_step_hafnia_less_silica_eV": -2.195, "slab_gap_eV": 3.05, "highest_filled_state_shares": {"O": 0.93, "Si": 0.05, "Hf": 0.0, "Nb": 0.01, "Mg": 0.01}, "lowest_empty_state_shares": {"O": 0.31, "Si": 0.01, "Hf": 0.03, "Nb": 0.65, "Mg": 0.01}, "threshold_shift_V": 1.168, "largest_force_left_eV_per_angstrom": 0.244, "dopants": {"Mg": {"effective_coordination_number": 4.22, "oxygen_bond_angstrom": 2.039, "share_of_its_oxygens_on_Si": 0.12, "share_of_its_oxygens_on_Hf": 0.76}, "Nb": {"effective_coordination_number": 4.68, "oxygen_bond_angstrom": 1.929, "share_of_its_oxygens_on_Si": 0.21, "share_of_its_oxygens_on_Hf": 0.58}}, "Si_O_Si_bridges": 45, "oxygens_on_one_Si": 6, "O_O_bonds": 0}, "structure_from_the_learned_potentials": {"cell_angstrom": [10.5, 10.5, 29.0], "elements": "O Si O Si O O O O O O Si O Si O O O O Si O Si O O O Si O O Si O O O O Si Si Si O O Si O Si O O O O O O O Si Si Si O Si O Si Si O Si O O O O Si O Si Si O O O O O O Si O O Hf O O O O O O O Hf O O Hf O O Hf Hf Hf Hf O O O O O Hf O O O O O Hf O Hf Hf Hf O Hf O Hf Hf O O O Hf O Hf Hf O O O O Hf O O O O O O Hf O O Hf O O Hf O O Hf Hf O O O Nb O Nb Nb O Nb O O O O O O O Mg O O Mg Mg O O Mg O", "tags": "1000110001011011010110111001100111110001110011100010011110000100000001001121121222111222111222112121122121211221121121122122122221122211211222111111111111111111111111", "positions_angstrom": [[1.585, 3.401, 10.113], [8.499, 0.38, 6.483], [6.005, 5.307, 8.075], [9.253, 5.872, 7.018], [7.059, 9.752, 11.834], [6.925, 3.76, 10.032], [2.183, 1.842, 8.263], [8.112, 10.235, 7.926], [0.698, 2.908, 6.343], [7.03, 0.949, 9.806], [9.8, 2.844, 7.19], [9.526, 5.688, 10.739], [1.032, 2.059, 9.348], [5.594, 0.103, 7.456], [3.301, 2.422, 11.853], [9.2, 0.686, 11.565], [1.512, 9.627, 7.932], [6.478, 8.487, 10.941], [10.091, 1.973, 8.527], [9.158, 7.035, 9.916], [4.311, 3.858, 9.762], [7.318, 10.379, 5.471], [6.512, 4.488, 12.549], [3.078, 3.635, 10.805], [0.658, 4.909, 12.704], [7.854, 5.862, 6.185], [1.434, 7.113, 6.168], [0.998, 0.814, 10.325], [2.527, 8.413, 9.953], [1.994, 0.681, 5.903], [9.397, 4.352, 7.556], [1.289, 8.26, 11.032], [0.288, 0.466, 11.727], [2.7, 1.353, 12.948], [7.947, 5.464, 16.194], [2.757, 5.728, 14.173], [5.011, 2.874, 6.268], [5.503, 6.865, 5.967], [4.252, 7.87, 5.975], [7.793, 7.547, 10.595], [1.867, 7.246, 12.184], [1.029, 1.365, 12.85], [9.069, 6.907, 8.281], [4.816, 9.271, 5.259], [10.483, 7.925, 10.153], [3.032, 5.02, 11.624], [7.278, 3.432, 11.583], [2.5, 8.381, 8.324], [2.096, 2.129, 6.659], [8.59, 2.023, 6.46], [2.072, 5.708, 12.702], [5.71, 4.23, 5.686], [5.738, 3.947, 8.951], [9.64, 4.969, 12.174], [8.822, 5.616, 13.458], [7.589, 0.669, 11.325], [2.867, 1.961, 14.484], [1.685, 7.072, 7.788], [0.053, 6.23, 6.05], [9.991, 10.393, 6.177], [1.025, 9.971, 6.402], [8.885, 3.561, 11.889], [6.66, 10.376, 8.638], [6.28, 5.552, 6.474], [3.852, 8.416, 7.442], [5.303, 1.534, 5.386], [3.381, 3.003, 6.234], [5.571, 2.79, 7.812], [1.128, 8.597, 5.573], [0.758, 9.447, 11.984], [5.718, 0.02, 5.833], [2.946, 6.941, 5.483], [4.743, 2.844, 19.732], [8.13, 9.39, 18.138], [6.394, 9.283, 21.921], [4.575, 5.492, 19.989], [2.784, 8.203, 17.892], [6.391, 4.036, 21.922], [1.296, 0.267, 16.33], [8.144, 3.71, 23.733], [8.143, 8.962, 23.734], [4.641, 5.151, 22.216], [2.665, 5.419, 18.09], [1.108, 0.2, 19.972], [9.792, 1.571, 19.609], [9.892, 9.284, 21.917], [1.15, 1.268, 23.681], [8.142, 10.399, 22.207], [1.082, 4.073, 18.153], [3.064, 1.655, 19.627], [8.188, 4.356, 18.398], [9.895, 1.31, 21.726], [4.644, 1.268, 23.68], [2.89, 4.037, 21.923], [4.763, 1.249, 16.096], [9.956, 5.541, 18.013], [4.644, 10.398, 22.208], [4.705, 0.279, 20.054], [1.141, 3.708, 23.741], [1.156, 8.057, 19.896], [6.116, 9.078, 9.445], [6.393, 6.56, 21.731], [2.892, 7.814, 23.312], [9.77, 0.293, 18.016], [2.892, 2.561, 23.308], [4.583, 4.465, 18.26], [9.893, 2.564, 23.309], [8.159, 1.332, 15.767], [1.195, 9.524, 18.277], [1.138, 8.961, 23.735], [1.142, 5.149, 22.215], [9.968, 6.872, 19.649], [6.47, 5.718, 18.284], [2.895, 1.314, 21.72], [8.148, 0.192, 20.066], [2.771, 6.884, 19.597], [4.638, 3.708, 23.736], [6.199, 7.112, 19.757], [6.488, 6.923, 16.542], [9.896, 4.033, 21.922], [8.136, 1.271, 23.678], [1.071, 5.458, 20.064], [1.149, 6.521, 23.684], [1.141, 10.4, 22.207], [8.087, 7.98, 19.63], [2.897, 6.564, 21.728], [2.891, 9.289, 21.926], [9.892, 6.56, 21.731], [8.144, 6.52, 23.686], [6.477, 3.46, 15.087], [6.403, 1.585, 19.63], [6.391, 1.311, 21.722], [4.644, 8.958, 23.734], [6.394, 7.812, 23.312], [6.732, 0.541, 17.913], [1.19, 2.697, 19.588], [9.893, 7.816, 23.31], [1.082, 6.925, 15.967], [6.076, 8.379, 18.007], [6.391, 2.563, 23.306], [8.145, 5.15, 22.213], [4.643, 6.518, 23.69], [4.457, 8.019, 19.973], [8.058, 2.786, 19.806], [7.158, 5.063, 14.246], [4.575, 5.934, 16.629], [2.653, 1.58, 16.289], [6.497, 1.926, 16.259], [6.416, 3.192, 17.782], [2.904, 6.8, 15.78], [6.935, 1.94, 12.094], [8.07, 8.202, 16.444], [3.625, 8.215, 14.953], [3.39, 10.451, 12.819], [3.014, 0.369, 18.076], [9.67, 2.982, 17.959], [6.194, 6.565, 14.552], [9.688, 6.938, 16.47], [10.053, 8.274, 18.019], [3.191, 2.94, 17.806], [4.42, 9.425, 18.514], [4.05, 8.704, 12.995], [8.322, 5.424, 20.081], [1.172, 2.881, 16.436], [10.058, 1.549, 16.421], [5.28, 7.885, 11.764]]}, "structure_after_r2SCAN": {"cell_angstrom": [10.5, 10.5, 29.0], "elements": "O Si O Si O O O O O O Si O Si O O O O Si O Si O O O Si O O Si O O O O Si Si Si O O Si O Si O O O O O O O Si Si Si O Si O Si Si O Si O O O O Si O Si Si O O O O O O Si O O Hf O O O O O O O Hf O O Hf O O Hf Hf Hf Hf O O O O O Hf O O O O O Hf O Hf Hf Hf O Hf O Hf Hf O O O Hf O Hf Hf O O O O Hf O O O O O O Hf O O Hf O O Hf O O Hf Hf O O O Nb O Nb Nb O Nb O O O O O O O Mg O O Mg Mg O O Mg O", "tags": "1000110001011011010110111001100111110001110011100010011110000100000001001121121222111222111222112121122121211221121121122122122221122211211222111111111111111111111111", "positions_angstrom": [[1.572, 3.41, 10.108], [8.499, 0.38, 6.483], [6.005, 5.307, 8.075], [9.253, 5.872, 7.018], [6.993, 9.762, 11.84], [6.962, 3.7, 9.969], [2.183, 1.842, 8.263], [8.112, 10.235, 7.926], [0.698, 2.908, 6.343], [7.03, 0.93, 9.825], [9.8, 2.844, 7.19], [9.702, 5.767, 10.691], [1.027, 2.056, 9.339], [5.594, 0.103, 7.456], [3.368, 2.226, 11.579], [9.201, 0.611, 11.61], [1.512, 9.627, 7.932], [6.484, 8.474, 10.898], [10.091, 1.973, 8.527], [9.183, 7.087, 9.894], [4.307, 3.944, 9.743], [7.318, 10.379, 5.471], [6.597, 4.654, 12.35], [3.089, 3.6, 10.763], [0.666, 4.802, 12.771], [7.854, 5.862, 6.185], [1.434, 7.113, 6.168], [0.962, 0.783, 10.284], [2.519, 8.418, 9.945], [1.994, 0.681, 5.903], [9.397, 4.352, 7.556], [1.248, 8.258, 10.966], [0.304, 0.421, 11.7], [2.739, 1.398, 12.844], [7.726, 5.961, 15.887], [2.685, 6.042, 14.146], [5.011, 2.874, 6.268], [5.503, 6.865, 5.967], [4.252, 7.87, 5.975], [7.809, 7.523, 10.625], [1.65, 7.062, 11.96], [1.075, 1.352, 12.773], [9.069, 6.907, 8.281], [4.816, 9.271, 5.259], [10.401, 8.123, 10.087], [3.076, 4.841, 11.805], [7.334, 3.472, 11.525], [2.5, 8.381, 8.324], [2.096, 2.129, 6.659], [8.59, 2.023, 6.46], [2.034, 5.682, 12.687], [5.71, 4.23, 5.686], [5.738, 3.947, 8.951], [9.714, 5.01, 12.108], [8.884, 5.787, 13.301], [7.592, 0.67, 11.337], [2.833, 2.402, 14.165], [1.685, 7.072, 7.788], [0.053, 6.23, 6.05], [9.991, 10.393, 6.177], [1.025, 9.971, 6.402], [8.94, 3.618, 11.815], [6.66, 10.376, 8.638], [6.28, 5.552, 6.474], [3.852, 8.416, 7.442], [5.303, 1.534, 5.386], [3.381, 3.003, 6.234], [5.571, 2.79, 7.812], [1.128, 8.597, 5.573], [0.843, 9.428, 12.006], [5.718, 0.02, 5.833], [2.946, 6.941, 5.483], [4.639, 3.484, 19.418], [8.0, 9.99, 17.678], [6.272, 9.994, 21.525], [4.394, 6.167, 19.57], [2.668, 8.869, 17.532], [6.27, 4.747, 21.526], [1.159, 0.872, 15.973], [8.023, 4.421, 23.337], [8.022, 9.673, 23.338], [4.52, 5.862, 21.82], [2.493, 6.192, 17.523], [0.983, 0.862, 19.61], [9.654, 2.24, 19.222], [9.771, 9.995, 21.521], [1.029, 1.979, 23.285], [8.021, 11.11, 21.812], [0.942, 4.709, 17.769], [2.944, 2.332, 19.269], [8.057, 5.038, 17.964], [9.774, 2.021, 21.33], [4.523, 1.979, 23.284], [2.769, 4.748, 21.527], [4.612, 1.818, 15.898], [9.837, 6.211, 17.581], [4.523, 11.109, 21.812], [4.583, 0.944, 19.659], [1.02, 4.419, 23.345], [1.017, 8.711, 19.508], [6.165, 9.047, 9.403], [6.272, 7.272, 21.335], [2.771, 8.525, 22.916], [9.649, 0.93, 17.654], [2.771, 3.272, 22.912], [4.544, 5.017, 17.91], [9.772, 3.275, 22.913], [8.03, 1.81, 15.43], [1.053, 10.183, 17.923], [1.017, 9.672, 23.339], [1.021, 5.86, 21.819], [9.829, 7.533, 19.232], [6.349, 6.389, 17.931], [2.774, 2.025, 21.324], [8.027, 0.88, 19.699], [2.652, 7.565, 19.199], [4.517, 4.419, 23.34], [6.067, 7.802, 19.348], [6.186, 7.539, 16.08], [9.775, 4.744, 21.526], [8.014, 1.982, 23.282], [0.986, 6.106, 19.627], [1.028, 7.232, 23.288], [1.02, 11.111, 21.811], [7.965, 8.662, 19.221], [2.776, 7.275, 21.332], [2.77, 10.0, 21.53], [9.771, 7.271, 21.335], [8.023, 7.231, 23.29], [6.32, 3.958, 14.817], [6.313, 2.237, 19.248], [6.27, 2.022, 21.326], [4.523, 9.669, 23.338], [6.272, 8.523, 22.917], [6.625, 1.125, 17.57], [1.044, 3.353, 19.215], [9.772, 8.527, 22.914], [1.047, 7.65, 15.536], [5.918, 9.011, 17.591], [6.27, 3.274, 22.91], [8.023, 5.861, 21.817], [4.522, 7.228, 23.294], [4.326, 8.702, 19.588], [7.954, 3.464, 19.413], [7.116, 5.522, 13.974], [4.588, 6.133, 16.209], [2.514, 2.186, 15.972], [6.373, 2.45, 15.92], [6.302, 3.759, 17.464], [2.818, 7.216, 15.672], [7.0, 1.99, 12.096], [7.908, 8.72, 16.059], [4.152, 8.421, 15.096], [3.48, 10.526, 13.045], [2.843, 1.026, 17.736], [9.569, 3.648, 17.556], [6.25, 7.12, 14.066], [9.612, 7.602, 16.043], [9.936, 8.917, 17.595], [3.019, 3.636, 17.51], [4.294, 10.097, 18.099], [4.466, 8.912, 13.108], [8.233, 6.099, 19.67], [1.066, 3.5, 16.047], [9.926, 2.144, 16.03], [5.228, 7.906, 11.651]]}, "run_times": ["melt and quench of 2 cells with the learned potential PET-MAD, 64 runs (166 atoms): 3,460 to 5,289 s each on 4 vCPUs (AMD EPYC).", "r²SCAN relaxation, 128 runs (166 atoms): 103 to 1,461 s each on 16 vCPUs (AMD EPYC, Intel Xeon).", "HSE06 single point, 4 runs (166 atoms): 423 to 511 s each on 16 vCPUs (AMD EPYC)."]}